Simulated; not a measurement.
{"formula": "BiCu3S3", "space_group": "P2_12_12_1", "property": "relaxed structure and ground state", "method": {"name": "HSEsol", "program": "dft", "in_general": "The crystal is relaxed with density functional theory in a plane-wave PAW code, using HSEsol, a hybrid of PBEsol with a quarter of exact exchange at short range, with spin. DFT starts from a learned potential's guess (PET-MAD or PET-OMat) where that lies near the starting structure, and from the starting structure too where the guess goes far. A few collinear magnetic orders are tried wherever a moment survives, and the relaxation keeps the starting symmetry unless such an order lowers it. All this is at 0 K, for perfectly ordered crystals, without zero-point energy, spin–orbit coupling, a Hubbard U or long-range dispersion forces. Here r²SCAN relaxes each crystal first and searches its magnetic orders. HSEsol then relaxes it again on a coarser k-mesh, and its energy is corrected to the usual mesh by the change that r²SCAN shows between the two. In HSE06, where we tested it, that leaves an error of about 2 meV per atom in an insulator, and up to 20 in a metal. Where both functionals give a crystal no moments and a gap of over 0.15 eV, and r²SCAN shows that the coarser mesh displaces its structure, that is corrected in the same way.", "caveats": ["Spin–orbit coupling, which is left out, may narrow this gap. In our tests on 266 insulators with bismuth, pooled over methods from PBE and r²SCAN to hybrids and G₀W₀, it took 0.45 eV off the gap in the median, and up to 1.7.", "HSEsol keeps HSE06's screening length, which HSE06's authors chose partly by its agreement with 13 solids' measured band gaps, and this crystal may have been among them."]}, "structure": {"cell": {"a": 6.62, "b": 7.675, "c": 10.345}, "sites": [["Bi", "4a", 0.118, 0.1964, 0.2601], ["Cu", "4a", 0.0214, 0.5614, 0.5403], ["Cu", "4a", 0.0624, 0.1802, 0.598], ["Cu", "4a", 0.1306, 0.3627, 0.9113], ["S", "4a", 0.0951, 0.8152, 0.4278], ["S", "4a", 0.1031, 0.8279, 0.0618], ["S", "4a", 0.1224, 0.5546, 0.7476]], "relaxed_in": "HSEsol", "starting_structure": "a measured one from the Crystallography Open Database", "before_relaxation": {"space_group": "P2_12_12_1", "cell": {"a": 6.716, "b": 7.723, "c": 10.395}, "sites": [["Bi", "4a", 0.1286, 0.1972, 0.256], ["Cu", "4a", 0.0263, 0.5573, 0.5356], ["Cu", "4a", 0.0784, 0.1904, 0.6047], ["Cu", "4a", 0.1376, 0.3518, 0.9017], ["S", "4a", 0.0862, 0.8214, 0.4305], ["S", "4a", 0.0922, 0.8177, 0.0633], ["S", "4a", 0.1092, 0.5542, 0.7462]]}}, "values": {"volume_Å3_per_atom": 18.77, "density_g_per_cm3": 6.27, "formation_energy_eV_per_atom": -0.335, "band_gap_eV": 1.73, "least_direct_gap_eV": 1.9, "magnetic_order": "none"}, "measured": ["Measured at an unlisted temperature: a = 6.716 Å, b = 7.723 Å and c = 10.395 Å (Kocman and Nuffield, Acta Crystallographica B, 1973; COD 9007578). The relaxed volume is 2.5% smaller. In the measured cell, the relaxed fractional coordinates put every atom within 0.15 Å of its measured place."], "notes_on_the_results": {"notes": ["Relaxed BiCu₃S₃: space group P2_12_12_1, 28 atoms in the primitive cell, 18.77 Å³ per atom, 6.27 g/cm³", "Neighbours: Bi has 5 S (3 at 2.56 to 2.57 and 2 at 3.40 to 3.50 Å) and 3 Cu (1 at 3.40, 1 at 3.42 and 1 at 3.52 Å) [1 more S at 3.63 Å]. Cu1 has 4 S (3 at 2.24 to 2.32 and 1 at 3.00 Å) and 3 Cu (1 at 2.57, 1 at 2.73 and 1 at 3.00 Å) [CuS₄, with angles of 88 to 123°]. Cu2 has 3 S (1 at 2.23, 1 at 2.25 and 1 at 2.28 Å) and 1 Cu at 2.75 Å [CuS₃ trigonal plane]. Cu3 has 3 S (1 at 2.24, 1 at 2.27 and 1 at 2.28 Å) and 3 Cu (1 at 2.57, 1 at 2.73 and 1 at 2.75 Å). S1 has 5 Cu (3 at 2.27 to 2.32 and 2 at 3.00 to 3.32 Å) and 2 Bi at 2.57 and 3.40 Å. S2 and S3 have 3 Cu at 2.23 to 2.28 Å and 1 Bi at 2.56 to 2.57 Å.", "DFT ends in this structure from the starting structure.", "Formation energy: −0.335 eV per atom, from rhombohedral Bi (space group R-3m), fcc Cu (space group Fm-3m) and orthorhombic S₈ (space group Fddd).", "Magnetism: no moments. No lower state with moments came from a search in r²SCAN, or from a start with high spins in HSEsol.", "r²SCAN had relaxed the crystal to 19.23 Å³ per atom.", "Band gap (HSEsol): 1.73 eV, indirect, from Γ to a point near k = (0.5, 0.11, 0.5). The least direct gap is 1.90 eV, at a point near k = (0, 0.1, 0). Spin–orbit coupling, which is left out, may narrow this gap. In our tests on 266 insulators with bismuth, pooled over methods from PBE and r²SCAN to hybrids and G₀W₀, it took 0.45 eV off the gap in the median, and up to 1.7. On this structure r²SCAN's gap is 1.06 eV, and its least direct gap is 1.22 eV. Here k is in the reciprocal axes of the conventional cell."]}, "run_times": {"this_calculation": ["The learned potential PET-MAD, first guess at the structure, which DFT may not use (28 atoms): 15 s on 4 vCPUs (Intel Xeon).", "r²SCAN single point, 3 runs (28 atoms): from 23 s (18 k-points) to 72 s (24 k-points, spin-polarised) on 4 vCPUs (AMD EPYC), summing to 2.8 min.", "r²SCAN single point, 5 runs (28 atoms): from 25 s (96 k-points) to 61 s (72 k-points) on 16 vCPUs, summing to 3.5 min.", "r²SCAN relaxation, 3 runs (28 atoms): from 19 s (24 k-points, 5 steps) to 91 s (36 k-points, 8 steps) on 16 vCPUs, summing to 2.9 min.", "HSEsol single point, 2 runs (28 atoms, 18 k-points): 6.5 to 9.9 min each on 16 vCPUs (AMD EPYC).", "HSEsol single point, 2 runs (28 atoms, 18 k-points, spin-polarised): 5.7 to 9.6 min each on 32 vCPUs.", "PBEsol+U single point (28 atoms, 8 k-points, spin-polarised): 17 s on 4 vCPUs (AMD EPYC).", "HSEsol relaxation (28 atoms, 18 k-points, 6 steps): 21 min on 16 vCPUs (AMD EPYC).", "r²SCAN single point with band energies, 3 runs (28 atoms, 24 k-points): from 26 s (bands at 42 k-points) to 34 s (bands at 10 k-points) on 16 vCPUs, summing to 92 s.", "r²SCAN single point with band energies, 3 runs (28 atoms, 24 k-points): from 26 s (bands at 5 k-points) to 33 s (bands at 7 k-points) on 4 vCPUs (AMD EPYC), summing to 89 s.", "HSEsol single point with band energies (28 atoms, 36 k-points, bands at 3 k-points): 4.8 min on 32 vCPUs (Intel Xeon).", "Together these used 23 vCPU-hours."]}}